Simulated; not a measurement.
{"formula": "NaMnMoF6", "space_group": "P-31c", "property": "refractive index and optical absorption", "method": {"name": "r²SCAN+U by independent particles, moved to HSE06's gap, without excitons, local fields, phonons or spin–orbit coupling", "program": "dft", "known_error": "We have no test on magnets, and in our tests on 54 other crystals with direct gaps over 1.2 eV, it missed the refractive index measured below the gap by 3% on average."}, "notes": ["In a magnet one shift for all transitions is crude, and those within an ion's own shell, which colour many such crystals, are missing.", "The onsets share the error of HSE06's gap. In our tests on 44 magnetic insulators of 3d metals, HSE06 missed the measured gap, mostly an edge of absorption, by 0.7 eV on average, and was usually too wide.", "The remaining notes are on the crystal's structure and ground state.", "The gap in r²SCAN+U may be too narrow, but a U on Mo or W can also open a gap in a crystal that is really a metal.", "r²SCAN+U can choose the wrong magnetic order, or give one to a crystal that really has none."], "caution": "The crystal's structure or ground state is in some doubt; see the notes after the results.", "values": {"refractive_index_at_long_wavelengths": 1.51, "electronic_permittivity": 2.29, "refractive_index_at_589_nm": 1.53, "refractive_index_at_589_nm_by_polarisation": {"across c": 1.54, "along c": 1.5}, "birefringence_at_long_wavelengths": 0.04, "birefringence_at_589_nm": 0.042, "abbe_number": 61, "onset_of_direct_absorption_at_1_per_μm_eV": 5.34, "onset_above_band_gap_eV": 0.97, "onset_of_direct_absorption_at_10_per_μm_eV": 8.36, "direct_absorption_at_589_nm_per_μm": 0, "efficiency_of_an_ideal_solar_cell_0.5_μm_thick_by_direct_absorption_percent": 0.0}, "structure": {"cell": {"a": 5.604, "c": 9.162}, "sites": [["Na", "2b", 0, 0, 0], ["Mn", "2c", "1/3", "2/3", 0.25], ["Mo", "2d", "2/3", "1/3", 0.25], ["F", "12i", 0.0078, 0.355, 0.6356]], "relaxed_in": "r²SCAN+U (U = 1.7 eV on Mn and 2.7 eV on Mo)", "starting_structure": "a calculated one from the Alexandria database"}, "ground_state": {"method": "r²SCAN+U", "program": "dft", "energy_above_hull_meV_per_atom": 19, "magnetic_order": "ferromagnetic", "kind_of_order_is_decided_in_this_method": false}, "notes_on_the_results": {"notes": ["Every transition is moved up by 0.33 eV, which makes the least direct gap 4.37 eV, as in HSE06. That is also its band gap.", "The transition across r²SCAN+U's least direct gap, at Γ, is forbidden or nearly so: its Kane energy 2|p|²/m is under 0.01 eV. No transition at that point up to 3.0 eV higher has a mean Kane energy of 1 eV.", "Direct absorption that is under 1 per μm, but can still matter in a thick piece, begins at the least direct gap of 4.37 eV.", "Some polarisation reaches 1 per μm at 5.31 eV, and at 5.43 eV all of them do, a spread of 0.11 eV. By axis, it is first reached at 5.31 eV across c and 5.43 eV along c.", "Up to 11 eV, the mean ε₂, smoothed by 0.1 eV, has peaks of 0.22 at 6.1 eV, 3.4 at 9.5 eV and 3.2 at 10.8 eV.", "The remaining notes are on the crystal's structure and ground state.", "The magnetic order is undecided, since the lowest states are too close to rank with confidence.", "The gap depends on the order: in r²SCAN+U and on the same k-points, another state, with opposed spins and no net moment, has a gap that is 0.29 eV wider."]}, "run_times": {"this_property": ["HSE06 single point with band energies (18 atoms, 32 k-points, bands at 1 k-point, spin-polarised): 52 s on 16 vCPUs (Intel Xeon).", "PBEsol+U single point (18 atoms, 12 k-points, spin-polarised): 27 s on 4 vCPUs (Intel Xeon).", "HSE06 single point (18 atoms, 32 k-points, spin-polarised): 37 s on 16 vCPUs (Intel Xeon).", "r²SCAN+U single point with independent-particle optics (18 atoms, 196 k-points, 162 bands, k·p interpolation between the k-points, spin-polarised): 77 s on 16 vCPUs (Intel Xeon).", "r²SCAN+U single point with independent-particle optics (18 atoms, 196 k-points, 1 k-point for the optics, 52 empty bands, spin-polarised): 35 s on 16 vCPUs (Intel Xeon).", "Together these used 55 vCPU-minutes."]}}